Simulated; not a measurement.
{"series": "Permittivity and gap: perovskite CaTiO₃ with 1 In for Ti and 1 M for Ti in 8 formula units, in the lowest arrangement found, stress-free", "what_changes": "M", "about": "These values are gathered from the members' own records, and the series may have further members that aren't given here. A pair of members is compared in the methods that have both. The methods disagree on it if two put it in opposite orders, each by more than any stated margin, and it's otherwise too close to tell if one is within that margin. Signs are counted likewise. A percentage is null where the mean size is within the margin. Agreement between methods doesn't show that they're right.", "quantities": [{"quantity": "1000 over the mean static permittivity", "methods_and_checks": ["DFT in VASP at 0 K, in small ordered cells, from structures that the learned potential PET-MAD proposed. Each functional has its own relaxations. A ferroelectric cell's permittivity is that of one frozen domain. So a dopant or strain that makes it more polar can lower it here, and yet raise it at room temperature, by bringing the Curie point nearer. No such permittivity has a check against measurements. Of the checks against measurements that bear on such cells, r²SCAN+rVV10 passed 2 and missed 3, as the members' records say. It missed the check of changes with doping and alloying. A doped cell is one arrangement in one shape of cell, either of which can decide the sign of a change. Undoped CaTiO₃'s permittivity in r²SCAN+rVV10 is about 290 to 590 along its axes, against a measured 170 at room temperature (quoted by Železný and others)."], "members": [{"member": "Nb", "note": "As the cell repeats, its added Nb and In atoms form endless rows of sites under 4 Å apart. By formal charges, its ions' shifts give a polarisation in µC/cm² of 9.3 in r²SCAN+rVV10, 10.7 in PBEsol and 5.9 in the LDA. Its own record lists a doubt.", "r²SCAN+rVV10": 6.6, "PBEsol": 7.1, "LDA": 6.2}, {"member": "Ta", "note": "As the cell repeats, its added Ta and In atoms form endless rows of sites under 4 Å apart. By formal charges, its ions' shifts give a polarisation in µC/cm² of 8.8 in r²SCAN+rVV10, 10.2 in PBEsol and 6.1 in the LDA. Its own record lists a doubt.", "r²SCAN+rVV10": 8.1, "PBEsol": 8.5, "LDA": 7.3}], "agreement": {"margin": 0.3, "all methods": {"on_each_member's_sign": {"agree": 2, "disagree": 0}, "on_each_pair's_order": {"agree": 1, "disagree": 0}}, "PBEsol against r²SCAN+rVV10": {"on_each_member's_sign": {"agree": 2, "disagree": 0}, "on_each_pair's_order": {"agree": 1, "disagree": 0}, "mean_difference": 0.45, "mean_absolute_difference_as_percent_of_the_mean_size": 6.1, "mean_absolute_difference_in_changes_between_members_as_percent_of_their_mean_size": 6.7}, "LDA against r²SCAN+rVV10": {"on_each_member's_sign": {"agree": 2, "disagree": 0}, "on_each_pair's_order": {"agree": 1, "disagree": 0}, "mean_difference": -0.6, "mean_absolute_difference_as_percent_of_the_mean_size": 8.2, "mean_absolute_difference_in_changes_between_members_as_percent_of_their_mean_size": 26.7}}}, {"quantity": "the permittivity between fields of ±1 MV/cm along the most polarisable axis", "methods_and_checks": ["DFT in VASP at 0 K, in small ordered cells, from structures that the learned potential PET-MAD proposed. Each functional has its own relaxations. Of the checks against measurements that bear on such cells, r²SCAN+rVV10 passed none and missed 1, as the members' records say. A doped cell is one arrangement in one shape of cell, either of which can decide the sign of a change."], "members": [{"member": "Nb", "note": "As the cell repeats, its added Nb and In atoms form endless rows of sites under 4 Å apart. The field switches it in r²SCAN+rVV10. Its own record lists a doubt.", "r²SCAN+rVV10": 156.0, "PBEsol": 163.0, "LDA": 128.0}, {"member": "Ta", "note": "As the cell repeats, its added Ta and In atoms form endless rows of sites under 4 Å apart. Its own record lists a doubt.", "r²SCAN+rVV10": 134.0, "PBEsol": 139.0, "LDA": 115.0}], "agreement": {"margin": 3.8, "all methods": {"on_each_member's_sign": {"agree": 2, "disagree": 0}, "on_each_pair's_order": {"agree": 1, "disagree": 0}}, "PBEsol against r²SCAN+rVV10": {"on_each_member's_sign": {"agree": 2, "disagree": 0}, "on_each_pair's_order": {"agree": 1, "disagree": 0}, "mean_difference": 6.0, "mean_absolute_difference_as_percent_of_the_mean_size": 4.1, "mean_absolute_difference_in_changes_between_members_as_percent_of_their_mean_size": 9.1}, "LDA against r²SCAN+rVV10": {"on_each_member's_sign": {"agree": 2, "disagree": 0}, "on_each_pair's_order": {"agree": 1, "disagree": 0}, "mean_difference": -23.5, "mean_absolute_difference_as_percent_of_the_mean_size": 16.2, "mean_absolute_difference_in_changes_between_members_as_percent_of_their_mean_size": 40.9}}}, {"quantity": "the gap, in eV", "methods_and_checks": ["DFT in VASP at 0 K, in small ordered cells, from structures that the learned potential PET-MAD proposed. Each functional has its own relaxations, but for the hybrids and any G₀W₀, which are on the r²SCAN+rVV10 structures. Of the checks against measurements that bear on such cells, HSE06 passed 1 and missed none, as the members' records say. A doped cell is one arrangement in one shape of cell, either of which can decide the sign of a change."], "members": [{"member": "Nb", "note": "As the cell repeats, its added Nb and In atoms form endless rows of sites under 4 Å apart. Its own record lists a doubt.", "r²SCAN+rVV10": 2.55, "PBEsol": 2.21, "LDA": 2.06, "HSE06": 3.65, "dielectric-dependent hybrid": 3.73}, {"member": "Ta", "note": "As the cell repeats, its added Ta and In atoms form endless rows of sites under 4 Å apart. Its own record lists a doubt.", "r²SCAN+rVV10": 2.64, "PBEsol": 2.3, "LDA": 2.15, "HSE06": 3.77, "dielectric-dependent hybrid": 3.86}], "agreement": {"margin": 0.02, "all methods": {"on_each_member's_sign": {"agree": 2, "disagree": 0}, "on_each_pair's_order": {"agree": 1, "disagree": 0}}, "PBEsol against r²SCAN+rVV10": {"on_each_member's_sign": {"agree": 2, "disagree": 0}, "on_each_pair's_order": {"agree": 1, "disagree": 0}, "mean_difference": -0.34, "mean_absolute_difference_as_percent_of_the_mean_size": 13.1, "mean_absolute_difference_in_changes_between_members_as_percent_of_their_mean_size": 0.0}, "LDA against r²SCAN+rVV10": {"on_each_member's_sign": {"agree": 2, "disagree": 0}, "on_each_pair's_order": {"agree": 1, "disagree": 0}, "mean_difference": -0.49, "mean_absolute_difference_as_percent_of_the_mean_size": 18.9, "mean_absolute_difference_in_changes_between_members_as_percent_of_their_mean_size": 0.0}, "HSE06 against r²SCAN+rVV10": {"on_each_member's_sign": {"agree": 2, "disagree": 0}, "on_each_pair's_order": {"agree": 1, "disagree": 0}, "mean_difference": 1.11, "mean_absolute_difference_as_percent_of_the_mean_size": 43.0, "mean_absolute_difference_in_changes_between_members_as_percent_of_their_mean_size": 33.3}, "dielectric-dependent hybrid against r²SCAN+rVV10": {"on_each_member's_sign": {"agree": 2, "disagree": 0}, "on_each_pair's_order": {"agree": 1, "disagree": 0}, "mean_difference": 1.2, "mean_absolute_difference_as_percent_of_the_mean_size": 46.2, "mean_absolute_difference_in_changes_between_members_as_percent_of_their_mean_size": 44.4}}}]}